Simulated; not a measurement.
{"formula": "UCoGa5", "space_group": "P4/mmm", "property": "plasma frequency and Fermi velocity", "method": {"name": "r²SCAN", "program": "The DFT code and BoltzTraP2 26.3.1", "known_error": "In our tests on 28 metals, its plasma frequencies missed the measured ones by 13% in the median and were mostly too high, most of all in the magnets Fe and FeSn, at 1.7 and 2.6 times the measured."}, "notes": ["BoltzTraP2 interpolated the bands from 1440 irreducible k-points. The sums over the Fermi surface are at 300 K, without spin–orbit coupling. The plasma frequency is Drude's, unscreened. All electrons are taken to have one mean free path λ, which isn't calculated. Correlations that make electrons heavier are left out.", "In reality an actinide's 5f bands are much changed by spin–orbit coupling and by correlation, which are left out, so these figures are only a rough guide wherever those bands reach the Fermi level.", "These are the figures of the magnetic order that is given, and can change much with that order.", "The remaining notes are on the crystal's structure and ground state.", "A partly filled 5f shell has several states in r²SCAN, and a calculation can end in one that is up to 0.1 eV per atom above the lowest, with another gap and another ranking of the magnetic orders. In our tests, r²SCAN's volumes for metals with moments on uranium ran from 4% too small to 7% too large.", "DFT can miss strong correlation in the 5f bands of uranium, so the real states at the Fermi level may be quite different.", "r²SCAN can give a metal moments that are too large, or that the real one lacks, and can choose the wrong order."], "caution": "The crystal's structure or ground state is in some doubt; see the notes after the results.", "structure": {"cell": {"a": 4.211, "c": 6.772}, "sites": [["U", "1a", 0, 0, 0], ["Co", "1b", 0, 0, 0.5], ["Ga", "1c", 0.5, 0.5, 0], ["Ga", "4i", 0, 0.5, 0.3108]], "relaxed_in": "r²SCAN", "starting_structure": "a measured one from the Crystallography Open Database"}, "values": {"plasma_frequency_eV": 3.11, "rms_fermi_velocity_1e5_m_per_s": 3.62, "resistivity_times_mean_free_path_1e-16_ohm_m2": 20.2, "lowest_plasma_frequency_eV": 2.87, "highest_plasma_frequency_eV": 3.22, "resistivity_times_mean_free_path_along_best_axis_1e-16_ohm_m2": 19.9, "resistivity_times_mean_free_path_along_worst_axis_1e-16_ohm_m2": 20.6}, "ground_state": {"method": "r²SCAN", "program": "dft", "energy_above_hull_meV_per_atom": 0, "magnetic_order": "antiferromagnetic"}, "notes_on_the_results": {"notes": ["The plasma frequency is 3.22 eV in the ab plane and 2.87 along c, with a root mean square of 3.11. On their own k-mesh, these sums have 0.48 states per eV and atom at the Fermi level.", "The resistivity times λ is 19.9 × 10⁻¹⁶ Ω m² in the ab plane and 20.6 along c, with a harmonic mean of 20.2.", "The remaining notes are on the crystal's structure and ground state.", "The ground state's moments on uranium are the spins alone, without the orbital moments that spin–orbit coupling brings. The real moments on uranium, and their order, may be quite different, and in many such metals they vanish."]}, "run_times": {"this_property": ["r²SCAN single point with band energies, 10 runs (14 atoms, 360 k-points, spin-polarised): from 40 s (bands at 45 k-points) to 2.2 min (bands at 720 k-points) on 16 vCPUs (AMD EPYC), summing to 14 min.", "BoltzTraP2, band interpolation and Boltzmann transport, 5 runs (14 atoms, 12 bands): from 3 s (45 irreducible k-points) to 18 s (1,440 irreducible k-points) on 4 vCPUs (AMD EPYC), summing to 39 s.", "Together these used 3.9 vCPU-hours."]}}